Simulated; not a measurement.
{"series": "Ions by the loss of Cl from GaCl₃₋ₙ(NMe2)ₙ, in the gas", "what_changes": "the number of Cl ligands that NMe2 replaces, n", "about": "These values are gathered from the members' own records, and the series may have further members that aren't given here. A pair of members is compared in the methods that have both. The methods disagree on it if two put it in opposite orders, each by more than any stated margin, and it's otherwise too close to tell if one is within that margin. Signs are counted likewise. A percentage is null where the mean size is within the margin. Agreement between methods doesn't show that they're right.", "quantities": [{"quantity": "the threshold at 0 K of dissociative attachment, with the electron on what is lost, in eV", "methods_and_checks": ["A threshold is the least energy that an electron has to bring for the parts at rest, with no barrier or resonance calculated, and a negative one means that the step gives out energy. Single points in PySCF, in a triple-zeta basis with diffuse functions (quadruple zeta for CCSD(T)), on ωB97X-D3(BJ) structures, with a shared spin–orbit shift and, unless the value is vertical, zero-point energy. A member may never have been made. Each ion has the lowest form that any start reached. Other isomers weren't searched for, and may lie lower. Thresholds of attachment aren't checked against measurements."], "members": [{"member": "e⁻ + GaCl2(NMe2) → GaCl(NMe2) + Cl⁻", "ωB97M-V": 0.78, "PBE0-D3(BJ)": 0.78, "r²SCAN-D4": 0.73, "B2GP-PLYP-D3(BJ)": 0.83, "CCSD(T)": 0.87}, {"member": "e⁻ + GaCl(NMe2)2 → Ga(NMe2)2 + Cl⁻", "ωB97M-V": 0.99, "PBE0-D3(BJ)": 0.97, "r²SCAN-D4": 0.88, "B2GP-PLYP-D3(BJ)": 1.03}], "agreement": {"margin": 0.05, "all methods": {"on_each_member's_sign": {"agree": 2, "disagree": 0}, "on_each_pair's_order": {"agree": 1, "disagree": 0}}, "PBE0-D3(BJ) against ωB97M-V": {"on_each_member's_sign": {"agree": 2, "disagree": 0}, "on_each_pair's_order": {"agree": 1, "disagree": 0}, "mean_difference": -0.01, "mean_absolute_difference_as_percent_of_the_mean_size": 1.1, "mean_absolute_difference_in_changes_between_members_as_percent_of_their_mean_size": 9.5}, "r²SCAN-D4 against ωB97M-V": {"on_each_member's_sign": {"agree": 2, "disagree": 0}, "on_each_pair's_order": {"agree": 1, "disagree": 0}, "mean_difference": -0.08, "mean_absolute_difference_as_percent_of_the_mean_size": 9.0, "mean_absolute_difference_in_changes_between_members_as_percent_of_their_mean_size": 28.6}, "B2GP-PLYP-D3(BJ) against ωB97M-V": {"on_each_member's_sign": {"agree": 2, "disagree": 0}, "on_each_pair's_order": {"agree": 1, "disagree": 0}, "mean_difference": 0.045, "mean_absolute_difference_as_percent_of_the_mean_size": 5.1, "mean_absolute_difference_in_changes_between_members_as_percent_of_their_mean_size": 4.8}}}, {"quantity": "the threshold at 0 K of dissociative ionisation, in eV", "methods_and_checks": ["A threshold is the least energy that an electron has to bring for the parts at rest, with no barrier or resonance calculated, and a negative one means that the step gives out energy. Single points in PySCF, in a triple-zeta basis with diffuse functions (quadruple zeta for CCSD(T)), on ωB97X-D3(BJ) structures, with a shared spin–orbit shift and, unless the value is vertical, zero-point energy. A member may never have been made. Each ion has the lowest form that any start reached. Other isomers weren't searched for, and may lie lower. The check that follows covers only the members that are marked as within it. On 16 measured thresholds of dissociative ionisation (of halomethanes, three hydrides and three carbonyls), ωB97M-V is off by a mean of 0.25 eV (2.1%), which passes the limit of 3% that was set beforehand, as do its trends."], "members": [{"member": "e⁻ + GaCl2(NMe2) → GaCl(NMe2)⁺ + Cl + 2 e⁻", "note": "In ωB97M-V the form found of GaCl(NMe2)⁺ lies 0.72 eV above GaCl and NMe2⁺ (rearranged), so it's at best metastable, and a loose complex of those would be lower.", "ωB97M-V": 11.58, "PBE0-D3(BJ)": 11.54, "r²SCAN-D4": 11.63, "B2GP-PLYP-D3(BJ)": 11.51, "CCSD(T)": 11.61}, {"member": "e⁻ + GaCl(NMe2)2 → Ga(NMe2)2⁺ + Cl + 2 e⁻", "ωB97M-V": 10.77, "PBE0-D3(BJ)": 10.72, "r²SCAN-D4": 10.77, "B2GP-PLYP-D3(BJ)": 10.68}], "agreement": {"margin": 0.05, "all methods": {"on_each_member's_sign": {"agree": 2, "disagree": 0}, "on_each_pair's_order": {"agree": 1, "disagree": 0}}, "PBE0-D3(BJ) against ωB97M-V": {"on_each_member's_sign": {"agree": 2, "disagree": 0}, "on_each_pair's_order": {"agree": 1, "disagree": 0}, "mean_difference": -0.045, "mean_absolute_difference_as_percent_of_the_mean_size": 0.4, "mean_absolute_difference_in_changes_between_members_as_percent_of_their_mean_size": 1.2}, "r²SCAN-D4 against ωB97M-V": {"on_each_member's_sign": {"agree": 2, "disagree": 0}, "on_each_pair's_order": {"agree": 1, "disagree": 0}, "mean_difference": 0.025, "mean_absolute_difference_as_percent_of_the_mean_size": 0.2, "mean_absolute_difference_in_changes_between_members_as_percent_of_their_mean_size": 6.2}, "B2GP-PLYP-D3(BJ) against ωB97M-V": {"on_each_member's_sign": {"agree": 2, "disagree": 0}, "on_each_pair's_order": {"agree": 1, "disagree": 0}, "mean_difference": -0.08, "mean_absolute_difference_as_percent_of_the_mean_size": 0.7, "mean_absolute_difference_in_changes_between_members_as_percent_of_their_mean_size": 2.5}}}, {"quantity": "the threshold at 0 K of dissociative attachment, with the electron on what remains, in eV", "methods_and_checks": ["A threshold is the least energy that an electron has to bring for the parts at rest, with no barrier or resonance calculated, and a negative one means that the step gives out energy. Single points in PySCF, in a triple-zeta basis with diffuse functions (quadruple zeta for CCSD(T)), on ωB97X-D3(BJ) structures, with a shared spin–orbit shift and, unless the value is vertical, zero-point energy. A member may never have been made. Each ion has the lowest form that any start reached. Other isomers weren't searched for, and may lie lower. Thresholds of attachment aren't checked against measurements."], "members": [{"member": "e⁻ + GaCl2(NMe2) → GaCl(NMe2)⁻ + Cl", "ωB97M-V": 1.96, "PBE0-D3(BJ)": 2.02, "r²SCAN-D4": 2.03, "B2GP-PLYP-D3(BJ)": 2.04, "CCSD(T)": 2.02}, {"member": "e⁻ + GaCl(NMe2)2 → Ga(NMe2)2⁻ + Cl", "ωB97M-V": 2.89, "PBE0-D3(BJ)": 2.93, "r²SCAN-D4": 2.88, "B2GP-PLYP-D3(BJ)": 2.97}], "agreement": {"margin": 0.05, "all methods": {"on_each_member's_sign": {"agree": 2, "disagree": 0}, "on_each_pair's_order": {"agree": 1, "disagree": 0}}, "PBE0-D3(BJ) against ωB97M-V": {"on_each_member's_sign": {"agree": 2, "disagree": 0}, "on_each_pair's_order": {"agree": 1, "disagree": 0}, "mean_difference": 0.05, "mean_absolute_difference_as_percent_of_the_mean_size": 2.1, "mean_absolute_difference_in_changes_between_members_as_percent_of_their_mean_size": 2.2}, "r²SCAN-D4 against ωB97M-V": {"on_each_member's_sign": {"agree": 2, "disagree": 0}, "on_each_pair's_order": {"agree": 1, "disagree": 0}, "mean_difference": 0.03, "mean_absolute_difference_as_percent_of_the_mean_size": 1.6, "mean_absolute_difference_in_changes_between_members_as_percent_of_their_mean_size": 8.6}, "B2GP-PLYP-D3(BJ) against ωB97M-V": {"on_each_member's_sign": {"agree": 2, "disagree": 0}, "on_each_pair's_order": {"agree": 1, "disagree": 0}, "mean_difference": 0.08, "mean_absolute_difference_as_percent_of_the_mean_size": 3.3, "mean_absolute_difference_in_changes_between_members_as_percent_of_their_mean_size": 0.0}}}]}